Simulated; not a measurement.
{"fragment": "RuCp", "formula": "RuC5H5", "covered_by": "O*, 4 in the cell, or 3.9 a nm²", "abbreviations": {"Cp": "cyclopentadienyl, C5H5"}, "face": "Ru(0001)", "about": "Part of a network of reactions for the thermal atomic layer deposition of Ru on itself. The slab was cut from the crystal at rev-vdW-DF2's lattice (a = 2.711, c = 4.276 Å), and is 6.4 Å thick, with its lowest 50% of atoms held. In rev-vdW-DF2's tests of this slab with Cl, CO and an adatom, a finer k-mesh than the energies' moved an energy of adsorption by up to 0.01 eV (0.5%), a wider cell (where the site was the same) by 0.01 eV (0.6%), and more held layers by 0.07 eV (3.3%), where the percentages are of those energies' mean size.", "method": "Plane-wave PAW DFT in our DFT code. rev-vdW-DF2 made the structures and vibrations, from starts that learned potentials proposed, and r²SCAN+rVV10, optB88-vdW and RPBE are single points on those structures. optB88-vdW is close kin to rev-vdW-DF2, so their agreement shows little. RPBE has no dispersion, so it binds large fragments too weakly, to the slab and to each other. A star marks what is adsorbed. Energies are electronic, with no zero-point energy unless they say so. PET-MAD ran with D3 dispersion. The slab is Ru64, with its lowest 32 atoms held, in a cell of 1.02 nm² by 25 Å, with a dipole correction. Its k-mesh is 2×2 shifted for structures and 3×3 shifted for energies, which are extrapolated from a Gaussian smearing of 0.2 eV. Each energy had a search for lower electronic states. rev-vdW-DF2's also tested for a magnet, and the other methods have spin only where it found one. In a bond or a structure the slab's atoms are marked (s) and the layer's (l), and z is from the slab's highest atom under the layer alone. Atoms count as bonded within 1.22 times the sum of their covalent radii plus 0.1 Å, and hollows of different stacking aren't told apart. Wavenumbers are with the slab held still, so by the reduced mass the stretch of a bond to one of its atoms is too low, by up to about half where that atom is much the lighter. The layer is held still too, so the stretch of a heavy atom's bond to one of its light atoms can be several times too low. The layer's copies are spectators, and whatever the equation names is added to them. Every structure has that same count, which stay whole on the slab but are arranged anew, and its energy is taken against the layer alone, as its own search arranged it, which needn't be the lowest way. What is added can squeeze the spectators into the rest of a small cell, which can cost more than on a wide face at this coverage. Only a metal atom that is added, bare or in a complex, may bond to spectators, and not if one of its ligands is their like. Any other bond to one counts as another species, and so as another step. Whether such a layer would form, or last at a process's temperature, isn't tested here.", "the_layer_alone_in_rev-vdW-DF2": {"copies_by_their_bonds": {"O to 3 Ru": 4}}, "known_errors": ["Against 9 binding energies of H, O and small molecules on Ru, Rh and Ir, derived from measurements, the mean absolute error was 0.33 eV (29% of the mean size) in rev-vdW-DF2, 0.49 (43%) in r²SCAN+rVV10, 0.33 (29%) in optB88-vdW and 0.29 (25%) in RPBE. In rev-vdW-DF2, all of them were too strong. RPBE's error is mostly that of NH₃ and two alkanes, which it binds too weakly or not at all. In rev-vdW-DF2, 7 differences between them of over 0.2 eV (0.61 on average) were 25% off, and 100% had the right sign. So rev-vdW-DF2 missed our pass mark (0.2 eV and 25%, with differences under 50% off and 85% right in sign). Trends between faces are barely tested. No measured case had a halogen, a precursor or a large ligand, or was on Mo or a compound.", "In all 26 whole reactions that were checked against tabulated enthalpies (of metal halides, carbonyls and RuO₄), all four methods put the way from the gaseous precursor to the film too far uphill, by a mean 1.6 to 1.9 eV a molecule (47% to 57% of the mean size). Their spread doesn't show this error, and how it's shared among the steps is unknown.", "That check is of clean faces. Among spectators only two values were checked, water's binding among O on Ru and CO's barrier to burning among O on Rh (with 0.44 of a layer, against the measured 0.5), and the mean absolute error was 0.18 eV (20% of the mean size) in rev-vdW-DF2, 0.33 (37%) in r²SCAN+rVV10, 0.18 (21%) in optB88-vdW and 0.27 (30%) in RPBE. These are too few for a pass.", "A lower arrangement may exist. A fragment that is no step's reactant has seldom had such a start.", "Of 161 random states and tops on covered faces, a search twice as long from another seed found one lower by over 0.1 eV for 29 (18%), by 1.12 eV at most, and only a higher one for 25. It found one for 1 of the 2 that had none.", "In 14 random cases with no spin in the narrower cells, VASP's r²SCAN+rVV10 gave the saddles' heights over their two ends within 0.008 eV of this program's on average (1.0% of their mean size), and 0.04 eV at worst."], "search": "The learned potential PET-MAD relaxed 56 starts, and then 32 changes to the lowest. Some were set aside, as it broke up (1 start). Another learned potential relaxed the lowest again. DFT relaxed 5 of the proposed structures.", "reaction": "Ru(solid) + 5 CH4(g) → Ru(Cp)* + 7.5 H2(g)", "its_energy_eV": {"covered": {"rev-vdW-DF2": 5.48, "r²SCAN+rVV10": 6.09, "optB88-vdW": 5.42, "RPBE": 6.69, "range": "1.27 eV, 21% of their mean size (0.67 eV without RPBE)", "signs": "agree"}, "clean": {"rev-vdW-DF2": 4.95, "r²SCAN+rVV10": 5.45, "optB88-vdW": 4.89, "RPBE": 6.16}}, "rise_from_the_clean_face_eV": {"rev-vdW-DF2": 0.53, "r²SCAN+rVV10": 0.64, "optB88-vdW": 0.54, "RPBE": 0.53, "range": "0.11 eV, 20% of their mean size (0.11 eV without RPBE)", "signs": "agree"}, "in_rev-vdW-DF2": {"bonded": "Ru to 3 Ru", "bonded_on_the_clean_face": "Ru to 3 Ru", "bonds_to_the_slab_Å": {"Ru1–Ru(s)": [2.38, 2.51, 2.6]}, "own_bonds_Å": {"Ru1–C2": 2.23, "Ru1–C4": 2.25, "C2–C4": 1.43, "Ru1–C6": 2.28, "C4–C6": 1.43, "Ru1–C8": 2.28, "C6–C8": 1.43, "Ru1–C10": 2.24, "C2–C10": 1.43, "C8–C10": 1.43}, "bader_charge_e": 0.17, "bader_charges_e": {"Ru1": 0.25, "C2": -0.1, "C4": -0.1, "C6": -0.09, "C8": -0.09, "C10": -0.1}, "work_function_eV": {"the_layer_alone": 5.46, "with_it": 4.59}, "wavenumbers_cm-1": "41 46 50 73 83 157 298 323 331 557 560 787 798 805 807 815 876 883 989 993 1042 1046 1099 1246 1332 1335 1399 1405 3138 3138 3149 3154 3160", "to_the_nearest_spectators_Å": ["H9–O(l) 3.72", "H7–O(l) 3.79", "H11–O(l) 4.10"], "structure_Å": "Ru1 0.00 0.00 1.79; C2 0.82 -0.27 3.85; H3 1.81 -0.69 4.01; C4 -0.40 -1.02 3.75; H5 -0.49 -2.10 3.80; C6 -1.47 -0.09 3.54; H7 -2.52 -0.35 3.41; C8 -0.91 1.22 3.49; H9 -1.46 2.15 3.32; C10 0.50 1.11 3.68; H11 1.21 1.94 3.68; Ru(s) 1.37 -0.65 -0.04; Ru(s) -0.12 1.84 -0.03; Ru(s) -1.58 -0.65 -0.05; O(l) -2.72 4.91 1.18; O(l) -5.52 0.18 1.16; O(l) 2.51 4.91 1.18"}, "run_times": ["a search for a fragment's layers with the learned potential PET-MAD (82 atoms): 707 s on 16 vCPUs (AMD EPYC).", "anneals by molecular dynamics, and relaxations with a learned potential, and not DFT (68 atoms): 100 s on one shared H100.", "relaxations with a learned potential, and not DFT, 2 runs (68 to 79 atoms): 1 to 2 s each on one shared H100.", "rev-vdW-DF2 relaxation of a slab in our DFT code, 9 runs (68 to 79 atoms): 27 to 1,624 s each on 16 vCPUs (AMD EPYC, Intel Xeon).", "rev-vdW-DF2 single point on a slab in our DFT code, with a search for lower electronic states, 5 runs (68 to 79 atoms): 25 to 928 s each on 16 vCPUs (AMD EPYC, Intel Xeon).", "a search for a fragment's poses with the learned potential PET-MAD (75 atoms): 239 s on 16 vCPUs (AMD EPYC).", "a search for a fragment's poses among spectators with the learned potential PET-MAD (79 atoms): 371 s on 16 vCPUs (Intel Xeon).", "r²SCAN+rVV10 single point on a slab in our DFT code, with a search for lower electronic states, 2 runs (68 to 79 atoms): 182 to 237 s each on 16 vCPUs (AMD EPYC, Intel Xeon).", "optB88-vdW single point on a slab in our DFT code, with a search for lower electronic states, 2 runs (68 to 79 atoms): 125 to 144 s each on 16 vCPUs (Intel Xeon).", "RPBE single point on a slab in our DFT code, with a search for lower electronic states, 2 runs (68 to 79 atoms): 50 to 100 s each on 16 vCPUs (Intel Xeon).", "rev-vdW-DF2 force constants of an adsorbate by finite differences in our DFT code, 2 runs (79 atoms): 680 to 883 s each on 16 vCPUs (AMD EPYC, Intel Xeon)."]}